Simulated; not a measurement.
{"subject": "A step of wet etching: the Si–Si bond of Si(SiH₃)(OH)₂–SiH₃, attacked in water by F⁻, with 1 further water molecule", "context": "The cluster is a free molecule that stands for one site of silicon, with no lattice to hold it. The etchant is met in ammonium fluoride and buffered HF. Clusters and etchants are crossed systematically, so this needn't be a workable etch, and one step's rate isn't a film's etch rate.", "cluster_smiles": "O[Si:1](O)([SiH3])[SiH3:2]", "etchant_smiles": "[F-:3]", "numbered_atoms": "1 is the centre, 2 leaves it, and 3 or an atom like it attacks. Protons on N, O, S and halogens are free to move, so the names are of the starting forms.", "total_charge": -1, "method": {"search": "A learned potential (OrbMol-v2), with a correction for the solvent that we fitted to DFT, searched at random for the complexes, intermediates and saddles, with protons passing directly or by way of the other molecules. It kept only paths on which the named etchant breaks the named bond, though a water may bind the centre too, and which leave the cluster's other bonds whole. So an attack by another of the molecules, on another bond or on a capping group may be faster. Most of that search ran on a quicker network that we taught to copy the potential, which then refined the lowest. All structures are closed shells, so no path by way of radicals, or of the solid's own electrons and holes, was searched.", "structures_and_vibrations": "B3LYP-D4 in PySCF, in a C-PCM continuum of water with SMD's radii (but at least 2 Å for metals), then converged the lowest candidates, followed each saddle downhill to both its ends by relaxations in short steps, and gave the vibrations, by differences of its forces. Its basis is def2-SVP on H to F, and def2-TZVP on heavier atoms without the main groups' f functions, with diffuse functions on N, chalcogens and halogens. Every structure, vibration and energy here is from DFT or beyond. ", "energies": "Final energies are single points by PySCF, in the def2-TZVPD basis with density fitting, in SMD's continuum of water at 25 °C, with SMD18's radii for Br and I and at least 2 Å for each metal. Elements past Kr have def2's scalar-relativistic core potentials, and there is no other relativity, no spin–orbit coupling and no counterpoise correction. The second continuum is C-PCM, with 1.2 times the van der Waals radii (1.32 Å for H, and at least 2.4 Å for metals) and no surface tensions. The values in a vacuum are on the same structures. There most ions with two or more negative charges don't bind their last electrons, which only the basis holds in. CCSD(T) is a composite estimate of its basis limit in a vacuum, with ωB97M-V's solvation energy added: Hartree–Fock in quadruple zeta, MP2's correlation extrapolated from triple and quadruple zeta (both by PySCF), and Psi4's DLPNO-CCSD(T) less its local MP2 in triple zeta, with its normal cut-offs, but for a tight one on pairs and looser ones on triples. The bases are jun-cc-pV(n+d)Z for H, B to F and Al to Cl, cc-pwCVnZ for the d block, and aug-cc-pwCVnZ less its highest diffuse shell for the heavier p block, with core potentials from Cu on. The d block's outer cores and the heavier p block's d shells are correlated, and other cores are frozen. On 14 small reactions of ours, the local approximation was 0.014 eV (0.6% of their mean size) from canonical CCSD(T) on average, and at most 0.04 eV (3%), and bound every complex a little too weakly.", "charges_and_bond_orders": "Charges, Wiberg's bond orders (both in intrinsic atomic orbitals) and frontier levels are ωB97M-V's in SMD. Atoms are numbered by their lines in that point's own structure, and angles are in degrees.", "free_energies": "A free energy adds to each method's energy the zero-point and thermal terms of a rigid rotor and harmonic oscillator, with Grimme's free-rotor entropy for soft modes, at 1 mol/L. Each state is the lowest arrangement that was found for it, with no symmetry number or entropy of conformers, so values are for one bond. Changes of conformer and of hydrogen bonds, the moves of protons away from an intermediate's centre or within the reactants' and products' complexes, and a metal's uptake of water are all taken to be fast.", "barriers_and_rates": "The barrier is the largest rise in free energy along the path, from the separate reactants, their complex, or any intermediate that is reached before that rise's top. B3LYP-D4, with estimated thermal terms, judges which minima off the path are so reached. But where such a minimum seemed deep enough to raise the barrier, and its way in lay within about 30 kJ/mol of that top, ωB97M-V at 25 °C settles it for all methods. Every method's barrier is along the path that is lowest by ωB97M-V, which needn't be its own lowest. Rates are Eyring's, with no tunnelling or recrossing. The continuum is that of pure water at 25 °C at every temperature, which is a rough stand-in for a hot or concentrated bath, and its own entropy is counted in the energy. Bringing molecules together costs a gas's entropy here, so a barrier from the separate reactants probably grows too fast with temperature, by roughly 15 kJ/mol in 100 K, and these rates give no reliable activation energy."}, "known_errors": "These calculations missed their check against measurements, in every method. On 31 measured rates of molecules in water, ωB97M-V's barriers are 13 kJ/mol (17%) off on average, which is over a hundredfold in rate. It orders 49 of 53 clearly different pairs of molecules' rates rightly, but its differences are about as far off as the measured ones are large. Against 19 etch rates of Si, Ge and their compounds, each taken as one site's barrier, it's 27 kJ/mol (30%) off, and orders only 16 of 21 clear pairs rightly, so it doesn't predict selectivities. Its 22 activation energies are 30 kJ/mol (51%) too low on average. No molecule tested an oxidation, fluoride's attack on Si, or any bond of Si or Ge but Si–O, and nothing tested HfO₂, ZrO₂, a low-k film or any III–V compound but AlN. For Si–Si and Si–H bonds, ωB97M-V's barriers are 4 kJ/mol (5%) off on average against five etch rates of silicon, in baths with no oxidant. The continuum alone hydrates a small ion too weakly, so with few waters the separate reactants lie too high, by tens of kJ/mol where there are none, and the levels above them are too low. The barrier can still be much higher, with so little water to carry a proton or hydrate the group that leaves. In our own tests, three new searches in place of the one, with an earlier and less thorough way of following them up, moved 102 barriers by 4 kJ/mol (6%) on average, 13 of them by over 10, and by at most 26. Converging and vibrating the structures again in a triple-zeta basis on every atom moved 21 smaller cases' barriers by 1.2 kJ/mol (1.4%) on average, and by at most 4. The forces leave out the grid's response. Adding it, on a finer grid, moved 34 structures' free energies by 0.3 kJ/mol on average (0.4% of a typical barrier), and by at most 3.", "separate_reactants": {"about": "The zero of every level is the cluster alone at 1 mol/L, and the etchant together with its waters at 1 mol/L, each in the continuum.", "cluster": {"centre": "Si2", "centre's_charge": 1.08, "centre's_neighbours": [{"atoms": "Si2–Si5", "group": "SiH₃, which leaves", "length_ang": 2.353, "bond_order": 0.93, "charge": 0.33}, {"atoms": "Si2–O1", "group": "OH", "length_ang": 1.664, "bond_order": 0.75, "charge": -0.91, "hydrogen_bonds_accepted": 0, "angle_from_the_leaving_atom": 111}, {"atoms": "Si2–O3", "group": "OH", "length_ang": 1.664, "bond_order": 0.75, "charge": -0.91, "hydrogen_bonds_accepted": 0, "angle_from_the_leaving_atom": 104}, {"atoms": "Si2–Si4", "group": "SiH₃", "length_ang": 2.353, "bond_order": 0.93, "charge": 0.33, "angle_from_the_leaving_atom": 115}], "highest_filled_eV": -9.265, "lowest_empty_eV": 0.773}, "etchant_with_its_waters": {"molecules": "F⁻ + H₂O", "highest_filled_eV": -10.599}}, "mechanism": "associative: the centre takes a new group, and the bond breaks afterwards", "lowest_path_found": [{"point": "the reactants' complex", "molecules": "Si₃H₈O₂ + F⁻ + H₂O", "free_energy_at_25_C_kJ_per_mol": {"ωB97M-V": -13.5, "PBE0-D3(BJ)": -17.8, "r²SCAN-D4": -24.0, "LC-ωPBE-D3(BJ)": -9.9, "CCSD(T)": -13.0, "ωB97M-V in C-PCM": -17.4}, "energy_without_thermal_terms_by_ωB97M-V_kJ_per_mol": -62.4, "centre": "Si2", "centre's_charge": 1.08, "centre's_neighbours": [{"atoms": "Si2–Si5", "group": "SiH₃, which leaves", "length_ang": 2.363, "bond_order": 0.9, "charge": 0.28}, {"atoms": "Si2–O1", "group": "OH", "length_ang": 1.647, "bond_order": 0.79, "charge": -0.96, "hydrogen_bonds_accepted": 0, "angle_from_the_leaving_atom": 109}, {"atoms": "Si2–O3", "group": "OH", "length_ang": 1.662, "bond_order": 0.75, "charge": -0.94, "hydrogen_bonds_accepted": 0, "angle_from_the_leaving_atom": 108}, {"atoms": "Si2–Si4", "group": "SiH₃", "length_ang": 2.351, "bond_order": 0.95, "charge": 0.35, "angle_from_the_leaving_atom": 113}]}, {"point": "saddle 1", "what": "Between the two ends of its descents, Si2–F6 forms.", "unstable_mode_per_cm": "59i", "that_mode_mostly_changes": ["Si2–F6"], "free_energy_at_25_C_kJ_per_mol": {"ωB97M-V": 2.2, "PBE0-D3(BJ)": 10.6, "r²SCAN-D4": 0.3, "LC-ωPBE-D3(BJ)": 13.2, "CCSD(T)": 8.6, "ωB97M-V in C-PCM": 1.0}, "energy_without_thermal_terms_by_ωB97M-V_kJ_per_mol": -50.4, "centre": "Si2", "centre's_charge": 1.11, "centre's_neighbours": [{"atoms": "Si2–Si5", "group": "SiH₃, which leaves", "length_ang": 2.342, "bond_order": 0.91, "charge": 0.31}, {"atoms": "Si2–O1", "group": "OH", "length_ang": 1.706, "bond_order": 0.67, "charge": -0.94, "hydrogen_bonds_accepted": 0, "angle_from_the_leaving_atom": 106}, {"atoms": "Si2–O3", "group": "OH", "length_ang": 1.675, "bond_order": 0.72, "charge": -0.93, "hydrogen_bonds_accepted": 0, "angle_from_the_leaving_atom": 113}, {"atoms": "Si2–Si4", "group": "SiH₃", "length_ang": 2.337, "bond_order": 0.92, "charge": 0.34, "angle_from_the_leaving_atom": 119}, {"atoms": "Si2–F6", "group": "F", "length_ang": 2.293, "bond_order": 0.17, "charge": -0.71, "hydrogen_bonds_accepted": 1, "angle_from_the_leaving_atom": 74}]}, {"point": "intermediate 1", "what": "an adduct", "molecules": "Si₃H₈O₂F⁻ + H₂O", "free_energy_at_25_C_kJ_per_mol": {"ωB97M-V": -13.8, "PBE0-D3(BJ)": -5.0, "r²SCAN-D4": -13.8, "LC-ωPBE-D3(BJ)": -2.6, "CCSD(T)": -10.0, "ωB97M-V in C-PCM": -14.6}, "energy_without_thermal_terms_by_ωB97M-V_kJ_per_mol": -61.2, "centre": "Si2", "centre's_charge": 1.17, "centre's_neighbours": [{"atoms": "Si2–Si5", "group": "SiH₃, which leaves", "length_ang": 2.362, "bond_order": 0.89, "charge": 0.28}, {"atoms": "Si2–O1", "group": "OH", "length_ang": 1.701, "bond_order": 0.68, "charge": -0.92, "hydrogen_bonds_accepted": 0, "angle_from_the_leaving_atom": 117}, {"atoms": "Si2–O3", "group": "OH", "length_ang": 1.782, "bond_order": 0.55, "charge": -0.91, "hydrogen_bonds_accepted": 1, "angle_from_the_leaving_atom": 96}, {"atoms": "Si2–Si4", "group": "SiH₃", "length_ang": 2.36, "bond_order": 0.9, "charge": 0.29, "angle_from_the_leaving_atom": 121}, {"atoms": "Si2–F6", "group": "F", "length_ang": 1.829, "bond_order": 0.39, "charge": -0.69, "hydrogen_bonds_accepted": 0, "angle_from_the_leaving_atom": 87}]}, {"point": "saddle 2", "what": "Between the two ends of its descents, Si2–Si5 breaks.", "unstable_mode_per_cm": "41i", "that_mode_mostly_changes": ["Si2–Si5"], "free_energy_at_25_C_kJ_per_mol": {"ωB97M-V": -9.3, "PBE0-D3(BJ)": 0.7, "r²SCAN-D4": -7.9, "LC-ωPBE-D3(BJ)": 17.1, "CCSD(T)": -7.2, "ωB97M-V in C-PCM": -13.1}, "energy_without_thermal_terms_by_ωB97M-V_kJ_per_mol": -43.5, "centre": "Si2", "centre's_charge": 1.59, "centre's_neighbours": [{"atoms": "Si2–Si5", "group": "SiH₃, which leaves", "length_ang": 3.625, "bond_order": 0.06, "charge": -0.3}, {"atoms": "Si2–O1", "group": "OH", "length_ang": 1.637, "bond_order": 0.77, "charge": -0.93, "hydrogen_bonds_accepted": 0, "angle_from_the_leaving_atom": 66}, {"atoms": "Si2–O3", "group": "OH", "length_ang": 1.652, "bond_order": 0.71, "charge": -0.89, "hydrogen_bonds_accepted": 1, "angle_from_the_leaving_atom": 80}, {"atoms": "Si2–Si4", "group": "SiH₃", "length_ang": 2.339, "bond_order": 0.91, "charge": 0.29, "angle_from_the_leaving_atom": 79}, {"atoms": "Si2–F6", "group": "F", "length_ang": 1.621, "bond_order": 0.62, "charge": -0.59, "hydrogen_bonds_accepted": 0, "angle_from_the_leaving_atom": 169}], "other_imaginary_modes_counted_as_real_per_cm": ["49i", "15i", "4i"]}, {"point": "intermediate 2", "what": "an intermediate with the bond broken and a new group on the centre", "molecules": "Si₂H₅O₂F + SiH₃⁻ + H₂O", "free_energy_at_25_C_kJ_per_mol": {"ωB97M-V": -17.0, "PBE0-D3(BJ)": -11.7, "r²SCAN-D4": -22.2, "LC-ωPBE-D3(BJ)": 8.6, "CCSD(T)": -14.3, "ωB97M-V in C-PCM": -22.6}, "energy_without_thermal_terms_by_ωB97M-V_kJ_per_mol": -56.0, "centre": "Si2", "centre's_charge": 1.57, "centre's_neighbours": [{"atoms": "Si2–Si5", "group": "SiH₃, which leaves", "length_ang": 4.497, "bond_order": 0, "charge": -0.27}, {"atoms": "Si2–O1", "group": "OH", "length_ang": 1.629, "bond_order": 0.81, "charge": -0.92, "hydrogen_bonds_accepted": 0, "angle_from_the_leaving_atom": 36}, {"atoms": "Si2–O3", "group": "OH", "length_ang": 1.631, "bond_order": 0.8, "charge": -0.94, "hydrogen_bonds_accepted": 0, "angle_from_the_leaving_atom": 90}, {"atoms": "Si2–Si4", "group": "SiH₃", "length_ang": 2.335, "bond_order": 0.93, "charge": 0.33, "angle_from_the_leaving_atom": 146}, {"atoms": "Si2–F6", "group": "F", "length_ang": 1.636, "bond_order": 0.58, "charge": -0.6, "hydrogen_bonds_accepted": 0, "angle_from_the_leaving_atom": 90}], "imaginary_modes_counted_as_real_per_cm": ["15i"]}, {"point": "saddle 3", "what": "Between the two ends of its descents, H8 moves from O1 to Si5.", "unstable_mode_per_cm": "1087i", "that_mode_mostly_changes": ["O1–H8", "Si5–H8"], "free_energy_at_25_C_kJ_per_mol": {"ωB97M-V": -11.6, "PBE0-D3(BJ)": -8.2, "r²SCAN-D4": -23.9, "LC-ωPBE-D3(BJ)": 11.6, "CCSD(T)": -8.0, "ωB97M-V in C-PCM": -12.9}, "energy_without_thermal_terms_by_ωB97M-V_kJ_per_mol": -41.1, "centre": "Si2", "centre's_charge": 1.55, "centre's_neighbours": [{"atoms": "Si2–Si5", "group": "SiH₃, which leaves", "length_ang": 4.176, "bond_order": 0, "charge": -0.01}, {"atoms": "Si2–O1", "group": "OH", "length_ang": 1.604, "bond_order": 0.91, "charge": -1.02, "hydrogen_bonds_accepted": 0, "angle_from_the_leaving_atom": 38}, {"atoms": "Si2–O3", "group": "OH", "length_ang": 1.641, "bond_order": 0.77, "charge": -0.94, "hydrogen_bonds_accepted": 0, "angle_from_the_leaving_atom": 91}, {"atoms": "Si2–Si4", "group": "SiH₃", "length_ang": 2.34, "bond_order": 0.92, "charge": 0.3, "angle_from_the_leaving_atom": 151}, {"atoms": "Si2–F6", "group": "F", "length_ang": 1.648, "bond_order": 0.56, "charge": -0.61, "hydrogen_bonds_accepted": 0, "angle_from_the_leaving_atom": 89}], "other_changing_bonds": [{"atoms": "O1–H8", "length_ang": 1.21, "bond_order": 0.41}, {"atoms": "Si5–H8", "length_ang": 1.863, "bond_order": 0.52}]}, {"point": "the products' complex", "molecules": "Si₂H₄O₂F⁻ + SiH₄ + H₂O", "free_energy_at_25_C_kJ_per_mol": {"ωB97M-V": -118.7, "PBE0-D3(BJ)": -96.9, "r²SCAN-D4": -116.0, "LC-ωPBE-D3(BJ)": -98.0, "CCSD(T)": -119.2, "ωB97M-V in C-PCM": -109.3}, "energy_without_thermal_terms_by_ωB97M-V_kJ_per_mol": -153.6, "centre": "Si2", "centre's_charge": 1.57, "centre's_neighbours": [{"atoms": "Si2–Si5", "group": "SiH₄, which leaves", "length_ang": 4.455, "bond_order": 0, "charge": 0.58}, {"atoms": "Si2–O1", "group": "O", "length_ang": 1.572, "bond_order": 1.07, "charge": -1.14, "hydrogen_bonds_accepted": 1}, {"atoms": "Si2–O3", "group": "OH", "length_ang": 1.669, "bond_order": 0.69, "charge": -0.93, "hydrogen_bonds_accepted": 0}, {"atoms": "Si2–Si4", "group": "SiH₃", "length_ang": 2.349, "bond_order": 0.86, "charge": 0.23}, {"atoms": "Si2–F6", "group": "F", "length_ang": 1.648, "bond_order": 0.56, "charge": -0.62, "hydrogen_bonds_accepted": 0}], "imaginary_modes_counted_as_real_per_cm": ["54i"]}], "barrier": {"at_25_C_kJ_per_mol": {"ωB97M-V": 15.7, "PBE0-D3(BJ)": 28.4, "r²SCAN-D4": 24.3, "LC-ωPBE-D3(BJ)": 27.0, "CCSD(T)": 21.6, "ωB97M-V in C-PCM": 18.4}, "range_over_the_methods_kJ_per_mol": 12.7, "that_range_as_percent_of_ωB97M-V's_barrier": 81, "by_ωB97M-V_it_runs": "from the reactants' complex to saddle 1", "its_parts_by_ωB97M-V_kJ_per_mol": {"energy_in_a_vacuum": 4.2, "the_continuum": 7.8, "zero_point_energy": 1.1, "thermal_enthalpy": -1.6, "minus_T_times_entropy": 4.3}, "the_same_rise_by_the_structures'_B3LYP-D4_kJ_per_mol": 32.2}, "rates": [{"celsius": 25, "barrier_by_ωB97M-V_kJ_per_mol": 15.7, "log10_of_the_rate_per_second_with_1_mol_per_L_of_etchant": {"ωB97M-V": 10.0, "PBE0-D3(BJ)": 7.8, "r²SCAN-D4": 8.5, "LC-ωPBE-D3(BJ)": 8.1, "CCSD(T)": 9.0, "ωB97M-V in C-PCM": 9.6}, "log10_of_the_dilute_rate_constant_from_the_separate_reactants_by_ωB97M-V_L_per_mol_s": "so high that the reactants' meeting would limit it"}, {"celsius": 80, "barrier_by_ωB97M-V_kJ_per_mol": 15.9, "log10_of_the_rate_per_second_with_1_mol_per_L_of_etchant": {"ωB97M-V": 10.5, "PBE0-D3(BJ)": 8.6, "r²SCAN-D4": 9.2, "LC-ωPBE-D3(BJ)": 9.1, "CCSD(T)": 9.6, "ωB97M-V in C-PCM": 10.1}}], "net_reaction": {"about": "That bond's reaction with the neutral reagent, between separate molecules in the continuum with no explicit water, each at 1 mol/L but for water, which is pure. Against eight measured equilibria, ωB97M-V's net reactions are 28 kJ/mol (109%) too favourable for the four in which HF replaces a borate's OH, and 6 (47%) off on average for the rest. Against the NBS tables (Wagman et al., J. Phys. Chem. Ref. Data 11, Suppl. 2, 1982), ωB97M-V in SMD hydrates a lone HF 14 kJ/mol (43%) too weakly, and a water 4 kJ/mol (16%) too strongly, which by itself makes the side with HF too high.", "smiles": "F + O[Si](O)([SiH3])[SiH3] >> O[Si](O)(F)[SiH3] + [SiH4]", "free_energy_at_25_C_kJ_per_mol": {"ωB97M-V": -163.4, "PBE0-D3(BJ)": -140.1, "r²SCAN-D4": -158.7, "LC-ωPBE-D3(BJ)": -147.7, "CCSD(T)": -158.3, "ωB97M-V in C-PCM": -165.0}, "energy_without_thermal_terms_by_ωB97M-V_kJ_per_mol": -156.4}, "starts_in_the_search": 9464, "series": ["Si–SiH₃, with OH or SiH₃ on the centre, in which what changes is the number of SiH₃ groups on the centre", "Si(SiH₃)–SiH₃, with H or OH on the centre, in which what changes is the number of OH groups on the centre", "Si(SiH₃)–SiH₃, with OH or F on the centre, in which what changes is the number of F groups on the centre", "M(OH)₂ with two M′H₃ groups, one of which leaves, in which what changes is the elements M and M′", "Si(SiH₃)(OH)₂–SiH₃ with each etchant"], "structures_ang": {"the separate cluster": ["O -1.272 -1.494 0.429", "Si -0.250 -0.180 0.429", "O -0.117 0.490 1.946", "Si -1.259 1.321 -1.077", "Si 1.951 -0.820 -0.104", "H -1.014 -2.288 0.924", "H -0.899 0.903 2.347", "H -2.605 1.724 -0.587", "H -0.422 2.542 -1.217", "H -1.409 0.693 -2.417", "H 2.867 0.349 -0.034", "H 1.998 -1.378 -1.482", "H 2.433 -1.861 0.844"], "the reactants' complex": ["O 1.096 1.345 0.294", "Si 0.421 -0.148 0.462", "O -1.039 -0.081 1.252", "Si 1.856 -1.450 1.794", "Si 0.060 -1.094 -1.673", "F -0.432 2.911 -0.890", "O -2.542 1.682 -0.156", "H 0.519 2.028 -0.213", "H -1.709 0.498 0.796", "H 1.290 -2.811 1.997", "H 2.068 -0.829 3.131", "H 3.182 -1.598 1.135", "H -0.497 -2.472 -1.567", "H 1.326 -1.183 -2.454", "H -0.904 -0.280 -2.467", "H -1.753 2.208 -0.502", "H -2.942 1.274 -0.939"], "saddle 1": ["O 0.899 1.566 1.798", "Si 0.286 0.541 0.580", "O -0.421 1.680 -0.424", "Si -1.194 -0.761 1.835", "Si 2.160 -0.496 -0.368", "F -0.548 -1.032 -0.864", "O -1.498 0.390 -2.724", "H 1.600 2.180 1.529", "H -0.830 1.346 -1.249", "H -0.760 -2.184 1.894", "H -1.326 -0.314 3.257", "H -2.569 -0.729 1.264", "H 2.165 -0.399 -1.854", "H 3.457 0.099 0.089", "H 2.229 -1.940 -0.008", "H -1.185 -0.296 -2.058", "H -2.465 0.351 -2.700"], "intermediate 1": ["O -1.072 -1.089 1.394", "Si 0.057 -0.077 0.622", "O 0.047 -1.089 -0.844", "Si -0.639 1.831 -0.581", "Si 2.335 -0.408 1.149", "F -0.002 1.034 2.074", "O -2.336 -1.198 -2.134", "H -1.285 -0.776 2.285", "H 0.322 -2.008 -0.699", "H -0.769 1.677 -2.061", "H -1.967 2.314 -0.094", "H 0.306 2.968 -0.368", "H 2.983 -1.547 0.428", "H 2.563 -0.650 2.605", "H 3.145 0.801 0.807", "H -1.453 -1.159 -1.678", "H -2.236 -0.622 -2.906"], "saddle 2": ["O 0.656 1.667 -1.356", "Si -0.040 1.184 0.045", "O 0.946 0.254 0.989", "Si -2.171 0.249 -0.193", "Si 0.669 -1.505 -2.280", "F -0.133 2.544 0.923", "O 1.010 0.510 3.793", "H 0.718 0.857 -1.951", "H 1.152 -0.641 0.668", "H -3.040 0.646 0.948", "H -2.064 -1.231 -0.214", "H -2.795 0.716 -1.457", "H 0.949 -2.183 -0.933", "H -0.436 -2.450 -2.735", "H 1.817 -2.150 -3.050", "H 1.743 1.114 3.985", "H 1.018 0.418 2.817"], "intermediate 2": ["O 0.590 0.688 -0.478", "Si 1.024 -0.882 -0.528", "O 0.425 -1.752 0.714", "Si 3.345 -1.080 -0.672", "Si -2.476 1.929 -0.259", "F 0.395 -1.527 -1.893", "O -1.729 -0.657 1.856", "H -0.367 0.961 -0.301", "H -0.376 -1.396 1.196", "H 3.733 -2.512 -0.758", "H 3.977 -0.481 0.532", "H 3.843 -0.374 -1.880", "H -2.929 3.056 0.660", "H -2.223 2.766 -1.506", "H -3.852 1.401 -0.641", "H -1.856 0.116 1.243", "H -1.522 -0.255 2.715"], "saddle 3": ["O -0.949 0.785 0.520", "Si -1.085 -0.768 0.145", "O -0.189 -1.269 -1.135", "Si -3.297 -1.427 -0.238", "Si 1.739 2.156 1.099", "F -0.551 -1.660 1.424", "O 2.300 -0.307 -1.581", "H 0.112 1.319 0.751", "H 0.727 -0.909 -1.277", "H -3.857 -0.699 -1.409", "H -4.145 -1.119 0.945", "H -3.401 -2.887 -0.511", "H 2.874 1.771 0.161", "H 1.847 3.663 1.018", "H 2.411 1.892 2.428", "H 2.484 0.431 -0.968", "H 2.977 -0.971 -1.372"], "the products' complex": ["O 1.634 0.188 -1.368", "Si 1.816 -0.747 -0.117", "O 1.348 -2.336 -0.325", "Si 0.871 0.099 1.861", "Si -2.581 -0.293 -0.672", "F 3.400 -1.002 0.261", "O 0.679 2.631 -1.056", "H 1.032 1.696 -1.168", "H 0.482 -2.475 -0.739", "H 1.460 1.415 2.233", "H 1.063 -0.818 3.020", "H -0.596 0.303 1.702", "H -1.522 -1.327 -0.751", "H -3.270 -0.390 0.638", "H -3.564 -0.515 -1.762", "H -1.979 1.053 -0.819", "H -0.275 2.519 -0.939"]}, "run_times": ["search by a learned potential (OrbMol-v2) plus a model of solvation, 2 runs (13 to 17 atoms): 25 to 1,069 s each on 16 vCPUs (AMD EPYC).", "convergence of saddles, with the descents to their ends, by B3LYP-D4 in C-PCM water, in PySCF, 4 runs (17 atoms): 173 to 516 s each on 8 vCPUs (AMD EPYC).", "relaxation of the lowest candidates by B3LYP-D4 in C-PCM water, in PySCF, 4 runs (17 atoms): 82 to 255 s each on 8 vCPUs (AMD EPYC).", "vibrations by B3LYP-D4 in C-PCM water, in PySCF, 7 runs (17 atoms): 179 to 367 s each on 16 vCPUs (AMD EPYC, Intel Xeon).", "def2-TZVPD single points in PySCF, in four functionals in SMD water, and in ωB97M-V also in C-PCM and a vacuum, 13 runs (2 to 17 atoms): 11 to 332 s each on 4 vCPUs (AMD EPYC, Intel Xeon).", "relaxation of the lowest candidates by B3LYP-D4 in C-PCM water, in PySCF, 5 runs (2 to 13 atoms): 12 to 106 s each on 4 vCPUs (AMD EPYC).", "vibrations by B3LYP-D4 in C-PCM water, in PySCF, 5 runs (2 to 13 atoms): 7 to 368 s each on 4 vCPUs (AMD EPYC).", "search by a learned potential (OrbMol-v2) plus a model of solvation, 4 runs (2 to 10 atoms): 11 to 263 s each on 4 vCPUs (AMD EPYC)."]}